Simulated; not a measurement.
{"formula": "Y3CBiN", "space_group": "P-3m1", "property": "Bader charges", "method": {"name": "r²SCAN, with Bader's analysis of the density", "program": "our DFT code", "known_error": "In our tests on over 100 crystals, our DFT code's and VASP's mean charges of an element differed by 0.01 e in the median, and by about 0.3 e at most, in perchlorates, where our DFT code's match a calculation with all the electrons."}, "notes": ["Sites are numbered by element in the order of the structure's list, and are given only where an element's atoms differ by 0.05 e or more.", "A Bader charge is not an oxidation state: in a salt it's usually smaller, and in an alloy it also counts how the atoms share the space.", "Our own script averages the atoms' charges, and gives any maximum of the density on a bond between two like atoms of a non-metal or metalloid to those atoms.", "Electrons between the atoms, as in an electride, count as an atom's unless the density has a maximum there.", "The values leave out spin–orbit coupling."], "values": {"mean_charges_e": {"Y": 1.75, "C": -2.22, "Bi": -0.99, "N": -2.04}, "charges_of_unlike_sites_e": {"Y1": 1.84, "Y2": 1.86, "Y3": 1.72, "Y4": 1.68}, "mean_basin_volumes_Å3": {"Y": 15.1, "C": 20.0, "Bi": 37.3, "N": 17.4}}, "structure": {"cell": {"a": 3.603, "c": 21.348}, "sites": [["Y", "1a", 0, 0, 0], ["Y", "1b", 0, 0, 0.5], ["Y", "2d", "1/3", "2/3", 0.1247], ["Y", "2d", "1/3", "2/3", 0.3715], ["C", "2d", "1/3", "2/3", 0.5746], ["Bi", "2c", 0, 0, 0.2426], ["N", "2d", "1/3", "2/3", 0.9327]], "relaxed_in": "r²SCAN", "starting_structure": "a calculated one from the Open Quantum Materials Database"}, "ground_state": {"method": "r²SCAN", "program": "our DFT code", "energy_above_hull_meV_per_atom": 124, "magnetic_order": "none"}, "run_times": {"this_property": ["Our DFT code, r²SCAN single point with Bader charges (12 atoms, 441 k-points): 42 s on 4 vCPUs (Intel Xeon)."]}}